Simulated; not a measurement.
{"formula": "Ti2MnRh", "space_group": "P4/mmm", "property": "plasma frequency and Fermi velocity", "method": {"name": "r²SCAN", "program": "The DFT code and BoltzTraP2 26.3.1", "known_error": "In our tests on 28 metals, its plasma frequencies missed the measured ones by 13% in the median and were mostly too high, most of all in the magnets Fe and FeSn, at 1.7 and 2.6 times the measured."}, "notes": ["BoltzTraP2 interpolated the bands from 5808 irreducible k-points. The sums over the Fermi surface are at 300 K, without spin–orbit coupling. The plasma frequency is Drude's, unscreened. All electrons are taken to have one mean free path λ, which isn't calculated. Correlations that make electrons heavier are left out."], "caution": "The crystal's structure or ground state is in some doubt; see the notes after the results.", "values": {"plasma_frequency_eV": 2.74, "rms_fermi_velocity_1e5_m_per_s": 4.65, "resistivity_times_mean_free_path_1e-16_ohm_m2": 32.3, "lowest_plasma_frequency_eV": 2.41, "highest_plasma_frequency_eV": 2.89, "resistivity_times_mean_free_path_along_best_axis_1e-16_ohm_m2": 29.5, "resistivity_times_mean_free_path_along_worst_axis_1e-16_ohm_m2": 40.1}, "structure": {"cell": {"a": 3.01, "c": 6.075}, "sites": [["Ti", "2g", 0, 0, 0.2345], ["Mn", "1c", 0.5, 0.5, 0], ["Rh", "1d", 0.5, 0.5, 0.5]], "relaxed_in": "r²SCAN", "starting_structure": "a calculated one from the Open Quantum Materials Database"}, "ground_state": {"method": "r²SCAN", "program": "dft", "energy_above_hull_meV_per_atom": 0, "magnetic_order": "none"}, "notes_on_the_results": {"notes": ["The plasma frequency is 2.89 eV in the ab plane and 2.41 along c, with a root mean square of 2.74. On their own k-mesh, these sums have 0.18 states per eV and atom at the Fermi level.", "The resistivity times λ is 29.5 × 10⁻¹⁶ Ω m² in the ab plane and 40.1 along c, with a harmonic mean of 32.3.", "The remaining notes are on the crystal's structure and ground state.", "Learned potentials relaxed some other structures of this formula and put them higher, and DFT didn't calculate them, so one may still be lower."]}, "run_times": {"this_property": ["r²SCAN single point with band energies, 7 runs (4 atoms, 810 k-points): from 9 s (bands at 135 k-points) to 13 s (bands at 320 k-points) on 4 vCPUs (AMD EPYC), summing to 74 s.", "r²SCAN single point with band energies, 4 runs (4 atoms, 810 k-points): from 10 s (bands at 2,176 k-points) to 11 s (bands at 1,936 k-points) on 16 vCPUs (AMD EPYC), summing to 43 s.", "BoltzTraP2, band interpolation and Boltzmann transport, 4 runs (4 atoms, 4 bands): from 5 s (135 irreducible k-points) to 46 s (2,176 irreducible k-points) on 4 vCPUs (AMD EPYC), summing to 67 s.", "BoltzTraP2, band interpolation and Boltzmann transport (4 atoms, 4 bands, 5,808 irreducible k-points): 4.0 min on 32 vCPUs (Intel Xeon).", "Together these used 2.5 vCPU-hours."]}}